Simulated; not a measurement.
{"material": "amorphous Si₆₉La₁₃Y₁₂Sc₆ oxide", "family": "silicate, aluminate and oxynitride glasses", "design": {"Al": 0, "Mg": 0, "Sr": 0, "La": 13, "Y": 12, "Sc": 6, "Ta": 0, "Ti": 0, "nitrogen": 0}, "nominal_atomic_percent": {"Si": 24.25, "La": 4.57, "Y": 4.22, "Sc": 2.11, "O": 64.85}, "method": "A learned potential (a NEP fitted to r²SCAN) cooled 16 melts of about 401 atoms from 3926 K at 7 K/ps in LAMMPS. Anions were kept from pairing in the melts, and any percentage of N in the name is of the anions. The densities and neighbours are the potential's, at 300 K, over the 16 that stayed amorphous. The mean coordination counts the anions around a cation, which lie within 3.2 Å of La, 2.75 Å of Sc, 2.1 Å of Si and 3 Å of Y. The neighbours are counted in the same way. The rest are means over small cells, which the potential quenched faster. r²SCAN in the DFT code relaxed the atoms without spin, in a cell whose volume the potential had set, and HSE06 was run on the result. A gap lies between a cell's highest filled and lowest empty levels at Γ, so tail and defect states count. The formation energy is from the elements' crystals and O₂ and N₂ molecules, with no correction. The quench is many orders of magnitude faster than any real melt's, and the glass has no hydrogen or pores, so a deposited film may be denser or lighter. This composition may crystallise or unmix when it is really melted.", "check_against_measurements": {"summary": "This method's density was compared with 56 measurements on bulk silicate, aluminate and oxynitride glasses, of which 23 were new after the potential's last refit. It was 4% low on average and 11% low at worst, in the only glass with Ta, and a change between two glasses was off by 3.7% (root mean square). Only one glass had Ti, and every one with nitrogen also had Mg, Sr, Sc, Y or La. The number density is the same quantity over the known mean mass, so it has the same errors. No deposited film was compared, and nor was any gap, formation energy or coordination number.", "properties": {"density": {"bar": "met", "least_change_taken_as_resolved": "8%"}, "number density": {"bar": "met", "least_change_taken_as_resolved": "8%"}}}, "density_g_per_cm3": {"mean": 3.216, "standard_error": 0.015}, "atoms_per_nm3": {"mean": 68.583, "standard_error": 0.323}, "mean_coordination": {"mean": 4.75, "standard_error": 0.009}, "formation_energy_ev_per_atom": {"mean": -3.159, "standard_error": 0.009}, "r2scan_gap_ev": {"mean": 4.389, "standard_error": 0.186}, "hse06_gap_ev": {"mean": 5.791, "standard_error": 0.191}, "each_glass_density_g_per_cm3": [3.318, 3.257, 3.172, 3.22, 3.202, 3.215, 3.251, 3.264, 3.173, 3.141, 3.18, 3.24, 3.234, 3.333, 3.115, 3.142], "neighbours": {"La": {"O": {"number": 6.939, "distance_angstrom": 2.574}}, "Sc": {"O": {"number": 5.493, "distance_angstrom": 2.138}}, "Si": {"O": {"number": 4.001, "distance_angstrom": 1.631}}, "Y": {"O": {"number": 6.303, "distance_angstrom": 2.354}}}, "small_cells": {"asked": 6, "relaxed": 6, "with_hse06": 6, "whose_relaxation_ended_early": 0, "with_crystalline_order": 0}, "run_times": ["a learned potential's quench at 7 K/ps in LAMMPS, 4 melts to a run, 4 runs (401 atoms): 4,304 to 4,584 s each on 4 vCPUs (AMD EPYC).", "a learned potential's quench of 6 small cells in LAMMPS (77 atoms): 239 s on 4 vCPUs (AMD EPYC).", "r²SCAN relaxation, 6 runs (77 to 82 atoms): 22 to 65 s each on 16 vCPUs (AMD EPYC).", "r²SCAN single point, 6 runs (77 to 82 atoms): 7 to 12 s each on 16 vCPUs (AMD EPYC, Intel Xeon).", "HSE06 single point, 6 runs (77 to 82 atoms): 19 to 25 s each on 16 vCPUs (AMD EPYC, Intel Xeon)."]}